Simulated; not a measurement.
{"formula": "Rb2CeBr4Cl2", "space_group": "C2/m", "property": "electric field gradients and quadrupole couplings", "method": {"name": "r²SCAN+rVV10", "program": "dft", "known_error": "In our tests on 74 crystals, 83 quadrupole couplings of various elements lay typically 10% from the measured ones, and within 25% four times in five, though small ones can be far off."}, "notes": ["The gradients are for atoms at rest. Vzz is the tensor's principal value of largest size. A coupling is the size of eQVzz/h, for the isotope's tabulated quadrupole moment Q (Stone, IAEA, INDC(NDS)-0833, 2021).", "Spin–orbit coupling is left out, which can move the gradients at and beside Ce. In our tests it moved some heavy elements' by next to nothing, and Bi's in Bi₂Se₃ by over half.", "The remaining notes are on the crystal's structure and ground state.", "The gap of a halide in r²SCAN+rVV10 is typically 25 to 35% too narrow, by our tests."], "structure": {"cell": {"a": 12.725, "b": 7.667, "c": 6.165, "beta": 95.27}, "sites": [["Rb", "4i", 0.3384, 0, 0.7243], ["Ce", "2a", 0, 0, 0], ["Br", "8j", 0.0981, 0.2605, 0.7773], ["Cl", "4i", 0.1606, 0, 0.2911]], "relaxed_in": "r²SCAN+rVV10", "starting_structure": "a calculated one from the Alexandria database"}, "values": {"sites": {"Rb": {"Vzz_1e21_V_per_m2": -1.49, "asymmetry": 0.03, "isotope": "87Rb", "quadrupole_coupling_size_MHz": 4.8, "highest_NQR_line_MHz": 2.4}, "Ce": {"Vzz_1e21_V_per_m2": -6.86, "asymmetry": 0.1}, "Br": {"Vzz_1e21_V_per_m2": 7.67, "asymmetry": 0.48, "isotope": "79Br", "quadrupole_coupling_size_MHz": 57.3, "highest_NQR_line_MHz": 29.7}, "Cl": {"Vzz_1e21_V_per_m2": 3.33, "asymmetry": 0.7, "Vzz_axis": "towards a neighbouring Ce", "isotope": "35Cl", "quadrupole_coupling_size_MHz": 6.58, "highest_NQR_line_MHz": 3.55}}}, "ground_state": {"method": "r²SCAN+rVV10", "program": "dft", "energy_above_hull_meV_per_atom": 4, "magnetic_order": "none"}, "notes_on_the_results": {"notes": ["By Löwdin's projections, Cl's p orbital along the axis of Vzz holds 1.75 electrons, and the two across it 1.85 each on average. These counts move charge from anions to cations, so they compare only between sites with like neighbours, and to about 0.03 electron. In our tests an imbalance of under 0.2 electron followed the gradient poorly."]}, "run_times": {"this_property": ["r²SCAN+rVV10 single point with electric field gradients (9 atoms, 126 k-points): 76 s on 4 vCPUs (Intel Xeon).", "r²SCAN+rVV10 single point (9 atoms, 126 k-points): 35 s on 4 vCPUs (AMD EPYC).", "Together these used 7.4 vCPU-minutes."]}}